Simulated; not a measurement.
{"formula": "Li2MnF6", "space_group": "P-3m1", "property": "refractive index and optical absorption", "method": {"name": "r²SCAN+U by independent particles, moved to HSE06's gap, without excitons, local fields, phonons or spin–orbit coupling", "program": "dft", "known_error": "We have no test on magnets, and in our tests on 54 other crystals with direct gaps over 1.2 eV, it missed the refractive index measured below the gap by 3% on average."}, "notes": ["In a magnet one shift for all transitions is crude, and those within an ion's own shell, which colour many such crystals, are missing.", "The onsets share the error of HSE06's gap. In our tests on 44 magnetic insulators of 3d metals, HSE06 missed the measured gap, mostly an edge of absorption, by 0.7 eV on average, and was usually too wide.", "The remaining notes are on the crystal's structure and ground state.", "In our tests on five chlorides and bromides, the gap in r²SCAN with a U was up to 1.5 eV too narrow. We have tested no fluoride, whose gap may be several eV too narrow.", "r²SCAN+U can choose the wrong magnetic order, or give one to a crystal that really has none."], "caution": "The crystal's structure or ground state is in some doubt; see the notes after the results.", "values": {"refractive_index_at_long_wavelengths": 1.61, "electronic_permittivity": 2.59, "refractive_index_at_589_nm": 1.64, "refractive_index_at_589_nm_by_polarisation": {"across c": 1.64, "along c": 1.62}, "birefringence_at_long_wavelengths": 0.027, "birefringence_at_589_nm": 0.029, "abbe_number": 35, "onset_of_direct_absorption_at_1_per_μm_eV": 5.43, "onset_above_band_gap_eV": 0.3, "onset_of_direct_absorption_at_10_per_μm_eV": 5.63, "direct_absorption_at_589_nm_per_μm": 0, "efficiency_of_an_ideal_solar_cell_0.5_μm_thick_by_direct_absorption_percent": 0.0}, "structure": {"cell": {"a": 8.462, "c": 4.376}, "sites": [["Li", "6g", 0.3429, 0, 0], ["Mn", "1a", 0, 0, 0], ["Mn", "2d", "1/3", "2/3", 0.492], ["F", "6i", 0.105, 0.895, 0.2182], ["F", "6i", 0.232, 0.768, 0.7281], ["F", "6i", 0.4354, 0.5646, 0.2517]], "relaxed_in": "r²SCAN+U (U = 1.7 eV on Mn)", "starting_structure": "a calculated one from the Materials Project"}, "ground_state": {"method": "r²SCAN+U", "program": "dft", "energy_above_hull_meV_per_atom": 32, "magnetic_order": "ferromagnetic", "kind_of_order_is_decided_in_this_method": false}, "notes_on_the_results": {"notes": ["Every transition is moved up by 1.64 eV, which makes the least direct gap 5.13 eV, as in HSE06. That is also its band gap.", "The transition across r²SCAN+U's least direct gap, at A, is forbidden or nearly so: its Kane energy 2|p|²/m is under 0.01 eV. The first transition at that point whose mean Kane energy is 1 eV or more lies 1.45 eV higher.", "The polarisations' onsets lie close together: their spread, from where one reaches 1 per μm to where all do, is 0.06 eV.", "Up to 12 eV, the mean ε₂, smoothed, has peaks of 3.7 at 6.8 eV, 5.2 at 8.1 eV and 2.2 at 9.6 eV.", "The remaining notes are on the crystal's structure and ground state.", "The crystal lies 32 meV per atom above another structure of this formula, one from the Materials Project in space group P4_2/mnm.", "The magnetic order is undecided, since the lowest states are too close to rank with confidence.", "The gap depends on the order: in r²SCAN+U and on the same k-points, another state, with opposed spins and no net moment, has a gap that is 0.21 eV wider."]}, "run_times": {"this_property": ["HSE06 single point with band energies (27 atoms, 36 k-points, bands at 3 k-points, spin-polarised): 66 s on 16 vCPUs (AMD EPYC).", "r²SCAN+U single point with independent-particle optics, 2 runs (27 atoms, 250 k-points, spin-polarised): 40 s (1 k-point for the optics, 54 empty bands) and 12 min (81 empty bands) on 16 vCPUs (AMD EPYC).", "Together these used 3.8 vCPU-hours."]}}